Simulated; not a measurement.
{"formula": "BiO2", "space_group": "Pnna", "property": "band gap", "method": {"name": "HSE06, without phonons or spin–orbit coupling, but for the values that name the coupling", "program": "dft", "known_error": "In our tests on 150 semiconductors to which it gave 1 to 4 eV, HSE06 missed the measured gap by 0.3 eV on average, and was up to about 1 eV too narrow in ionic ones."}, "notes": ["The change that spin–orbit coupling makes to the gap is from HSE06 made self-consistent with it.", "Coordinates of k are in the reciprocal axes of the conventional cell."], "structure": {"cell": {"a": 5.805, "b": 12.079, "c": 5.096}, "sites": [["Bi", "4c", 0.25, 0, 0.2237], ["Bi", "4d", 0.6313, 0.25, 0.25], ["O", "8e", 0.0761, 0.0951, 0.9255], ["O", "8e", 0.1283, 0.6792, 0.0047]], "relaxed_in": "r²SCAN", "starting_structure": "a guess, made by putting other elements into another crystal's structure, and relaxing or resizing it with learned potentials"}, "values": {"band_gap_eV": 2.21, "gap_type": "indirect", "valence_top_at": "zone-boundary point k = (0, 0.5, 0.5)", "conduction_bottom_at": "Γ", "least_direct_gap_eV": 2.25, "least_direct_gap_at": "Γ", "band_gap_with_spin_orbit_eV": 2.17, "least_direct_gap_with_spin_orbit_eV": 2.21}, "measured": ["Measured on BiO2 (C2/c): band gap 2.0 eV (powder).", "Measured on Bi2O4 (monoclinic, C2/c): optical gap 2.0 eV (powder, UV-Vis diffuse reflectance).", "Measured on BiO2 (C2/c): optical gap 2.0 eV (at an unstated temperature)."], "ground_state": {"method": "r²SCAN", "program": "dft", "energy_above_hull_meV_per_atom": 1, "band_gap_eV": 1.56, "band_gap_with_spin_orbit_eV": 1.53, "magnetic_order": "none"}, "run_times": {"this_property": ["HSE06 single point with band energies, 2 runs (24 atoms): 23 s (18 k-points, bands at 1 k-point) and 37 s (24 k-points, bands at 6 k-points) on 16 vCPUs (AMD EPYC).", "HSE06+SOC single point with band energies (24 atoms, 18 k-points, bands at 1 k-point): 2.9 min on 16 vCPUs (AMD EPYC).", "Together these used 63 vCPU-minutes."]}}